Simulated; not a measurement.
{"formula": "Cu2(SeO3)2·H2O", "space_group": "P2_1/c", "property": "a calculation that gave no result", "of": {"calculation": "magnetocrystalline anisotropy", "settings": {"functional": "r2SCAN", "self-consistent": false}}, "method": {"name": "magnetocrystalline anisotropy, for the crystal as relaxed in r²SCAN+U (U = 3 eV on Cu)", "program": "dft"}, "notes": ["The remaining notes are on the crystal's structure and ground state.", "In our tests on ten oxides and oxychlorides of divalent Cu, the gap in r²SCAN with a U missed measured ones by 0.4 eV on average, and was from 1.0 too narrow to 0.4 too wide.", "r²SCAN+U can choose the wrong magnetic order, or give one to a crystal that really has none."], "caution": "The crystal's structure or ground state is in some doubt; see the notes after the results.", "structure": {"cell": {"a": 8.455, "b": 7.471, "c": 10.498, "beta": 111.23}, "sites": [["Cu", "4e", 0.0746, 0.1986, 0.0248], ["Cu", "4e", 0.3415, 0.2085, 0.3896], ["H", "4e", 0.1688, 0.5816, 0.1051], ["H", "4e", 0.2743, 0.7538, 0.0791], ["Se", "4e", 0.0588, 0.5975, 0.7854], ["Se", "4e", 0.4857, 0.0614, 0.1701], ["O", "4e", 0.0298, 0.0187, 0.8792], ["O", "4e", 0.1221, 0.1253, 0.6746], ["O", "4e", 0.1262, 0.1011, 0.3689], ["O", "4e", 0.1627, 0.6967, 0.0585], ["O", "4e", 0.3228, 0.1801, 0.0528], ["O", "4e", 0.3954, 0.0191, 0.2865], ["O", "4e", 0.4606, 0.6473, 0.5969]], "relaxed_in": "r²SCAN+U (U = 3 eV on Cu)", "starting_structure": "a measured one from the Crystallography Open Database"}, "ground_state": {"method": "r²SCAN+U", "program": "dft", "energy_above_hull_meV_per_atom": 0, "magnetic_order": "antiferromagnetic", "kind_of_order_is_decided_in_this_method": false}, "notes_on_the_results": {"notes": ["The anisotropy is not settled, since second variation couldn't be solved, and self-consistent runs alone aren't made for an order of so low a symmetry. The finest k-mesh has 27 points, with a smearing of 0.05 eV.", "The remaining notes are on the crystal's structure and ground state.", "The magnetic order is undecided, since the lowest states are too close to rank with confidence.", "The gap depends on the order: in r²SCAN+U and on the same k-points, another state, with a net moment of 0.5 μB per formula unit, has a gap that is 0.07 eV narrower."]}, "run_times": {"this_calculation": ["r²SCAN single point with force-theorem magnetic anisotropy, stopped by an error (52 atoms, 3×3×3 k-mesh, spin-polarised): 9.8 min on 16 vCPUs (Intel Xeon).", "r²SCAN single point (52 atoms, 3×3×3 k-mesh, spin-polarised): 1.9 min on 16 vCPUs (Intel Xeon).", "pymatgen, Ewald sums of magnetic dipoles: 1 s on 4 vCPUs (AMD EPYC).", "Together these used 3.1 vCPU-hours."]}}